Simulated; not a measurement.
{"formula": "NiPt", "space_group": "Pmc2_1", "property": "plasma frequency and Fermi velocity", "method": {"name": "r²SCAN", "program": "The DFT code and BoltzTraP2 26.3.1", "known_error": "In our tests on 28 metals, its plasma frequencies missed the measured ones by 13% in the median and were mostly too high, most of all in the magnets Fe and FeSn, at 1.7 and 2.6 times the measured."}, "notes": ["BoltzTraP2 interpolated the bands from 1482 irreducible k-points. The sums over the Fermi surface are at 300 K, without spin–orbit coupling. The plasma frequency is Drude's, unscreened. All electrons are taken to have one mean free path λ, which isn't calculated. Correlations that make electrons heavier are left out.", "These are the figures of the magnetic order that is given, and can change much with that order.", "The remaining notes are on the crystal's structure and ground state.", "r²SCAN can give a metal moments that are too large, or that the real one lacks, and can choose the wrong order."], "caution": "The crystal's structure or ground state is in some doubt; see the notes after the results.", "values": {"plasma_frequency_eV": 4.27, "rms_fermi_velocity_1e5_m_per_s": 3.01, "resistivity_times_mean_free_path_1e-16_ohm_m2": 10.5, "lowest_plasma_frequency_eV": 3.98, "highest_plasma_frequency_eV": 4.7, "resistivity_times_mean_free_path_along_best_axis_1e-16_ohm_m2": 8.91, "resistivity_times_mean_free_path_along_worst_axis_1e-16_ohm_m2": 11.8, "spin_polarisation_of_current_percent": 37}, "structure": {"cell": {"a": 3.774, "b": 7.939, "c": 5.287}, "sites": [["Ni", "2a", 0, 0.0064, 0], ["Ni", "2a", 0, 0.3253, 0.0188], ["Ni", "2b", 0.5, 0.1617, 0.7645], ["Pt", "2a", 0, 0.3185, 0.5274], ["Pt", "2b", 0.5, 0.1535, 0.2519], ["Pt", "2b", 0.5, 0.4924, 0.7814]], "relaxed_in": "r²SCAN", "starting_structure": "a calculated one from the Alexandria database"}, "ground_state": {"method": "r²SCAN", "program": "dft", "energy_above_hull_meV_per_atom": 39, "magnetic_order": "ferromagnetic"}, "notes_on_the_results": {"notes": ["The plasma frequency is 4.70 eV along c, 4.12 along b and 3.98 along a, with a root mean square of 4.27.", "The resistivity times λ is 8.91 × 10⁻¹⁶ Ω m² along c, 11.3 along b and 11.8 along a, with a harmonic mean of 10.5.", "The mean plasma frequency is 3.54 eV for the majority spin and 2.39 eV for the minority spin, which add in squares. In these sums the two spins have 0.24 and 0.78 states per eV and atom, with root-mean-square velocities of 5.12 and 1.93 × 10⁵ m/s. With one relaxation time, the current's spin polarisation is 37%, in favour of the majority spin.", "The remaining notes are on the crystal's structure and ground state.", "The crystal lies 39 meV per atom above another structure of this formula, one from the Materials Project in space group P4/mmm."]}, "run_times": {"this_property": ["r²SCAN single point with band energies, 12 runs (12 atoms, 560 k-points, spin-polarised): from 48 s (bands at 283 k-points) to 1.7 min (bands at 320 k-points) on 16 vCPUs (AMD EPYC), summing to 16 min.", "BoltzTraP2, band interpolation and Boltzmann transport, 4 runs (12 atoms): from 19 s (25 bands, 96 irreducible k-points) to 34 s (27 bands, 1,482 irreducible k-points) on 4 vCPUs (AMD EPYC), summing to 94 s.", "Together these used 4.3 vCPU-hours."]}}